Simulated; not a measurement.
{"property": "migration barrier of a dopant or an impurity", "host": "Sc2O3", "host_structure": "bixbyite", "guest": "Na", "defect": "interstitial Na", "charge": 1, "unpaired_electrons": 0, "choice_of_charge": "Only this charge was tried. It needn't be the stable one at a given Fermi level.", "definition": "The highest point of the lowest path that was found on which the guest can travel without end in at least one direction, counted from the defect's lowest form (a form is a relaxed local minimum), at a fixed charge and spin. As for diffusion in equilibrium, the path needn't pass through that form, though a guest that starts there has to get out of it first. The guest may take a host atom's site while that atom stays beside it (within 3.3 Å for the lowest form, unless the path has a lower one, and about 4.7 Å on the way, or 0.3 Å more in the larger cell). It leaves out the energy to form the defect, and any trapping at others.", "method": "Plane-wave PAW DFT in our DFT code, on the host's r²SCAN lattice, with the supercell fixed and all atoms free. Forms were relaxed from many starts and joined by climbing-image elastic bands, in r²SCAN at 420 eV, in 80 sites with one mean-value k-point. The search then went on from its low forms and hops in 320 sites with the Γ point. In all it took 79 relaxations and 25 bands in r²SCAN. r²SCAN's barrier is from single points on the deciding structures, at 520 eV with one mean-value k-point. HSE06's adds to each of those the change from r²SCAN to HSE06 in the 80-site cell, where both relaxed the forms and the bands. HSE06 had no search of its own. The barrier has no spin polarisation. Single points at 420 eV, with the searches' k-points, then tested the lowest form and the highest saddle against r²SCAN's triplet and, if that lay under 2.5 eV above, against a start with opposite spins. Warnings about magnetism can come from those. A charged cell has a uniform background, and no correction, which would nearly cancel in a barrier. There is no zero-point, thermal, spin–orbit or added dispersion term.", "known_errors": "Against measured barriers of interstitials, r²SCAN missed 13 in covalent semiconductors, mostly silicon, by 0.11 eV on average (at worst 0.75 too low); 5 of H, Li and He in TiO₂, SnO₂ and In₂O₃ by 0.42 eV on average (at worst 1.15 too low); and 10 loosely measured ones, most in nitrides, by 0.43 eV on average (at worst 1.15 too low). HSE06 did about as well. None was of a halogen or in HfO₂, ZrO₂ or Al₂O₃, and a measured barrier can include trapping or be along a harder direction. The search can miss a lower form or path. A second one, with other random starts and twice the effort, moved 3 of 97 barriers by over 0.1 eV. VASP, on the same structures, came within 0.02 eV of 18 r²SCAN barriers of closed-shell defects in hosts with a gap, on average, and 0.11 at worst.", "migration_barrier_eV": {"r2SCAN": 1.57, "HSE06": 1.5}, "r2SCAN_barrier_is_for_travel": "in all three dimensions", "directions": {"about": "These are r²SCAN's as relaxed, and those by extent count from form A. Directions and planes are in the conventional cell, and stand for their equivalents, which together may span more dimensions than one path does. All but the lowest had a lighter search, and so are upper bounds.", "r2SCAN_barriers_by_extent_of_travel_eV": {"in all three dimensions": 1.57}}, "path": {"about": "Structures and energies here are r²SCAN's as relaxed, before the final single points, and energies count from form A. A letter stands for all of a form's copies by symmetry, and a hop may be taken either way. Up to five of the lowest forms are listed, with those on the path. Other atoms than those named may lie well off their sites.", "forms": {"A": {"r2SCAN_energy_eV": 0.0, "is": "Na between the sites. Nearest to the guest are 6 O at 2.21 to 2.24 Å and 4 Sc at 2.51 to 2.52 Å."}, "B": {"r2SCAN_energy_eV": 0.21, "is": "Na between the sites. Nearest to the guest are 6 O at 2.19 Å and at least 6 Sc at 2.62 Å."}, "C": {"r2SCAN_energy_eV": 1.01, "is": "Na between the sites. Nearest to the guest are 4 O at 1.99 to 2.12 Å, 1 Sc at 2.37 Å and 2 O at 2.41 Å."}, "D": {"r2SCAN_energy_eV": 1.69, "is": "Na 0.4 Å from a site of Sc, with a displaced Sc atom 2.5 Å from it. Nearest to the guest are 6 O at 2.09 to 2.49 Å and 1 Sc at 2.51 Å."}}, "hops": [{"hop": 1, "between": ["C", "A"], "largest_moves": "Na by 2.1 Å", "r2SCAN_energies_along_it_eV": [1.01, 1.27, 1.57, 1.14, 0.3, 0.0], "is_the_highest": true}], "a_sequence_of_hops_that_repeats": [1, 1], "at_the_highest_saddle": "Nearest to the guest are 3 O at 1.96 to 2.02 Å."}, "r2SCAN_as_relaxed_by_sites_in_the_supercell_eV": {"80": 1.58, "320": 1.57, "80, for the larger cell's form and saddle": 1.58}, "structures": {"about": "The cells are the host's r²SCAN ones. The atoms are those within 4.5 Å of the guest, in Å from it, as r²SCAN relaxed them. The saddle needn't lie beside the lowest form.", "space_group": "Ia-3 (206)", "conventional_cell_ang": [[9.835, 0.0, 0.0], [0.0, 9.835, 0.0], [0.0, 0.0, 9.835]], "supercell_ang": [[-9.835, 9.835, 9.835], [9.835, -9.835, 9.835], [9.835, 9.835, -9.835]], "lowest_form": ["Na 0.00 0.00 0.00", "O 0.00 0.08 2.21", "O -2.21 0.00 -0.08", "O 0.08 -2.21 0.00", "O 0.02 2.21 0.34", "O -0.34 0.02 -2.21", "O 2.21 -0.34 -0.02", "Sc 1.63 1.28 1.41", "Sc -1.41 1.63 -1.28", "Sc 1.28 -1.41 -1.63", "Sc -1.45 -1.45 1.45", "O 2.71 2.34 -0.06", "O 0.06 2.71 -2.34", "O 2.34 0.06 -2.71", "O -2.61 -2.72 0.36", "O -2.72 -0.36 2.61", "O -0.36 -2.61 2.72", "Sc -3.39 1.17 1.28", "Sc 1.17 -1.28 3.39", "Sc -1.28 -3.39 -1.17", "O 2.70 0.03 2.69", "O -2.69 2.70 -0.03", "O 0.03 -2.69 -2.71", "Sc 3.63 0.81 -1.17", "Sc 1.17 3.63 -0.81", "Sc 0.81 1.17 -3.63", "Sc -1.28 0.82 3.75", "Sc 0.82 -3.75 1.28", "Sc -3.75 -1.28 -0.82", "Sc -1.28 3.63 1.28", "Sc 3.63 -1.29 1.28", "Sc -1.29 -1.28 -3.63", "O -2.22 2.33 2.66", "O 2.33 -2.66 2.22", "O -2.66 -2.22 -2.33", "O 2.28 2.75 2.62", "O -2.62 2.28 -2.75", "O 2.75 -2.62 -2.29"], "highest_saddle": ["Na 0.00 0.00 0.00", "O 0.39 1.63 1.02", "O -1.70 -0.48 0.93", "O 0.68 -1.07 -1.57", "Sc 2.29 0.54 -0.70", "Sc -0.98 -2.23 -0.58", "Sc -0.62 0.53 2.53", "O 0.98 1.69 -1.81", "Sc -0.54 0.40 -2.67", "O -1.67 1.77 -1.38", "O -2.03 -0.89 -1.84", "O 2.78 -0.78 0.82", "Sc -0.21 2.97 -0.44", "Sc -3.04 0.43 -0.45", "O 0.59 -3.07 0.45", "O 0.94 -0.81 3.04", "Sc 1.88 -2.34 1.98", "O 3.21 1.89 0.46", "Sc 1.88 2.59 2.03", "O -2.10 -3.20 0.88", "O 3.43 -0.55 -1.85", "Sc 1.94 -1.72 -3.01", "Sc -3.03 -1.65 2.01", "O -1.75 -0.92 3.58", "O 0.60 1.86 3.63", "O -2.13 1.78 3.13", "O 0.53 -0.50 -4.17", "O 0.99 4.15 0.92", "O -1.72 4.00 0.47", "O -1.68 -3.63 -1.80", "O -3.95 1.74 0.93", "O -4.32 -0.95 0.48"]}, "warnings_in_any_run_including_those_set_aside": {"cutoff_below_recommended": "The cutoff of 420 eV is below the recommended 500 eV.", "neb_end_point": "The first end point is at least 0.114 eV higher than another geometry on the same side of the energy maximum, so the barrier from this end point is underestimated.", "lost_moment": "An atom or the cell lost its initial magnetic moment."}, "run_times": ["a first look at one charge, with several r²SCAN relaxations side by side, in our DFT code (81 atoms): 122 s on 16 vCPUs (AMD EPYC).", "a stretch of the search, which is many r²SCAN relaxations and elastic bands, in our DFT code, 2 runs (81 to 321 atoms): 1,423 to 1,934 s each on 16 vCPUs (AMD EPYC).", "r²SCAN single point, in our DFT code, 2 runs (81 atoms): 18 to 19 s each on 16 vCPUs (AMD EPYC).", "r²SCAN single point, at the higher cutoff and on the finer mesh, in our DFT code, 2 runs (321 atoms): 145 to 163 s each on 16 vCPUs (AMD EPYC).", "relaxations in r²SCAN and then in HSE06, in our DFT code (81 atoms): 77 s on 16 vCPUs (AMD EPYC).", "elastic bands in r²SCAN and then in HSE06, with their ends' relaxations, in our DFT code (81 atoms): 240 s on 16 vCPUs (AMD EPYC).", "HSE06 single point, in our DFT code (81 atoms): 66 s on 16 vCPUs (AMD EPYC).", "r²SCAN single points that test a closed shell against spin-polarised states, in our DFT code, 3 runs (81 to 321 atoms): 56 to 344 s each on 16 vCPUs (AMD EPYC, Intel Xeon)."]}